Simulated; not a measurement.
{"reaction": "Zn(iPr-amd)2 + H2O → Zn(OH)(iPr-amd) + HiPr-amd", "what": "Exchange of iPr-amd in bis(N,N'-diisopropylacetamidinato)zinc with H2O, in the gas", "ligands": {"iPr-amd": "N,N'-diisopropylacetamidinato", "OH": "hydroxo"}, "about": "Each species is calculated as one uncharged molecule in vacuum, in its lowest form found, whatever its form in a real solid, liquid or vapour. Molecules are chosen to fill series, and some have never been made.", "series": ["Exchange of iPr-amd in M(iPr-amd)2 with H2O, in the gas", "Exchange of X in ZnX2 with H2O, in the gas"], "method": {"program": "The DFT code, in Gaussian basis sets, with all electrons and scalar relativity (X2C).", "structures": "Shapes, conformers and spins were searched with the learned potential OrbMol-v2. The lowest few of each spin were then relaxed in PBE0-D3(BJ), which also gave the harmonic vibrations. That used x2c-TZVPPall on C and H, and the energies' basis on other atoms.", "energies": "Single points on those structures, each with a search for lower electronic states, in x2c-TZVPPall (quadruple zeta from K on) with added diffuse functions, and with no counterpoise correction. Open shells are unrestricted, and so is a singlet where that lowers it. Each species has the spin that is lowest in ωB97M-V, which is the main method. ωB97M(2) is a double hybrid.", "thermal_terms": "An ideal gas at 1 bar, of rigid rotors with PBE0-D3(BJ)'s unscaled harmonic vibrations. The entropy of modes under about 100 cm⁻¹ is damped by Grimme's formula. Only one conformer counts, so entropies and free energies of floppy molecules are rough. All the methods share these terms, and the spin–orbit shift.", "charges_and_bond_orders": "Intrinsic charges and spin populations come from the DFT code's own form of intrinsic atomic orbitals, and bond orders are Wiberg–Mayer indices in similar orbitals.", "spin_orbit_coupling": "Only degenerate radicals' first-order lowering is counted, from their PBE0 orbitals, or for a free atom from the DFT code's built-in PBE atom."}, "check_against_measurements": "This reaction counts as unchecked, as the check had too few cases like it. On 30 measured exchange enthalpies (nearly all the mean, per ligand, of replacing all of a centre's halides, methyls or hydrides with HF or water), ωB97M-V is off by a mean of 5 kJ/mol (11%), and passes the marks that were set beforehand.", "check_of_the_search": "Of 139 random reactions that were searched again, with 2.5 times the effort and other random starts, 0 of 263 species and 2 of 32 saddles came out over 4 kJ/mol lower. The largest fall in a barrier was 41 kJ/mol (13%). The reaction enthalpies moved by a mean of 0.1 kJ/mol (0.04%). That leaves out 1 whose repeat hadn't ended.", "products_less_reactants": {"enthalpy_at_298_K_kJ_per_mol": {"ωB97M-V": 49.3, "PBE0-D3(BJ)": 50.7, "r²SCAN-D4": 48.9, "ωB97M(2)": 53.0}, "agreement": "The 4 values agree on its sign. They span 4 kJ/mol, or 9% of ωB97M-V's.", "its_parts_kJ_per_mol": {"ωB97M-V electronic energy": 46.2, "spin–orbit shift": 0.0, "PBE0-D3(BJ) zero-point energy": 8.2, "heating to 298 K": -5.0}, "PBE0-D3(BJ)_entropy_at_298_K_J_per_mol_K": 59, "ωB97M-V_Gibbs_energy_at_1_bar_kJ_per_mol": {"298 K": 32, "500 K": 17, "700 K": 2}, "D3(BJ)_dispersion's_part_of_PBE0's_value_kJ_per_mol": 20.5}, "barrier": {"path": "One step, in the reactant's spin, in which one molecule of the co-reactant binds to the centre, and passes a hydrogen to the leaving ligand's donor atom. No other mechanism was searched, and one may be faster. Any complex of the two reactants isn't calculated here. Where a Lewis acid meets a base such as NH3 or H2O, the barrier from their complex can be higher by 100 kJ/mol or more.", "no_result": "In 32 tries the learned potential OrbMol-v2 found no saddle point that joins these reactants and products. That doesn't show that there is none."}, "species": [{"species": "Zn(iPr-amd)2", "name": "bis(N,N'-diisopropylacetamidinato)zinc", "formula": "C16H34N4Zn", "spin": "singlet", "starts_relaxed": {"by the learned potential": 52, "by DFT, until clearly higher": 2}, "in_PBE0-D3(BJ)": {"bonds_to_the_centre": [{"ligand": "iPr-amd", "count": 2, "binds": "by 2 of its 2 possible donor atoms", "distances_Å": {"Zn–N": [2.02, 2.026]}, "sum_of_those_bonds'_orders": 0.5, "ligand's_intrinsic_charge_e": -0.7}], "angles_degrees": {"N–Zn–N": [66, 134, 135, 136]}, "centre's_charge_e": {"intrinsic": 1.4, "Bader": 1.2}, "dipole_moment_D": 0.04, "highest_filled_level_eV": -5.46, "orbital_gap_eV": 5.21, "zero_point_energy_kJ_per_mol": 1279.5, "entropy_at_298_K_J_per_mol_K": 759, "strongest_harmonic_infrared_bands_[cm⁻¹,km/mol]": [[1359, 192], [1463, 181], [1581, 1327], [3040, 187], [3118, 397]], "atoms_Å": "Zn 0.000 0.000 0.000; C 3.021 1.776 -1.203; C 3.034 0.256 -1.246; C 2.911 -0.245 -2.681; N 1.958 -0.242 -0.430; C 1.992 -1.374 0.252; C 3.232 -2.200 0.397; N 0.820 -1.680 0.783; C 0.575 -2.744 1.719; C 0.975 -2.345 3.136; C -0.899 -3.108 1.658; H 2.065 2.149 -1.580; H 3.139 2.133 -0.179; H 3.820 2.197 -1.816; H 3.999 -0.084 -0.846; H 1.962 0.089 -3.109; H 3.723 0.135 -3.308; H 2.929 -1.336 -2.720; H 3.999 -1.633 0.929; H 3.638 -2.455 -0.583; H 3.045 -3.121 0.945; H 1.148 -3.639 1.439; H 0.415 -1.458 3.443; H 0.770 -3.147 3.849; H 2.039 -2.103 3.189; H -1.135 -3.920 2.349; H -1.509 -2.241 1.925; H -1.177 -3.416 0.648; C -1.746 1.167 -3.445; C -2.247 0.182 -2.394; C -1.945 -1.248 -2.807; N -1.639 0.425 -1.113; C -1.999 1.363 -0.253; C -3.221 2.218 -0.391; N -1.153 1.476 0.757; C -1.369 2.295 1.920; C -0.027 2.811 2.413; C -2.084 1.513 3.018; H -2.193 0.969 -4.422; H -1.980 2.195 -3.163; H -0.660 1.086 -3.540; H -3.339 0.283 -2.323; H -2.326 -1.951 -2.065; H -2.393 -1.483 -3.774; H -0.864 -1.394 -2.885; H -3.843 2.141 0.502; H -2.934 3.266 -0.496; H -3.818 1.937 -1.255; H -1.989 3.163 1.659; H 0.623 1.970 2.667; H -0.144 3.434 3.302; H 0.470 3.396 1.637; H -1.483 0.646 3.304; H -3.052 1.146 2.672; H -2.245 2.128 3.906"}}, {"species": "H2O", "name": "water", "formula": "H2O", "smiles": "O", "spin": "singlet"}, {"species": "Zn(OH)(iPr-amd)", "name": "(N,N'-diisopropylacetamidinato)(hydroxo)zinc", "formula": "C8H18N2OZn", "spin": "singlet", "starts_relaxed": {"by the learned potential": 32, "by DFT, until clearly higher": 2}, "in_PBE0-D3(BJ)": {"bonds_to_the_centre": [{"ligand": "OH", "count": 1, "distances_Å": {"Zn–O": 1.791}, "bond_order": 0.47, "relaxed_force_constant_N_per_m": 326, "ligand's_intrinsic_charge_e": -0.74}, {"ligand": "iPr-amd", "count": 1, "binds": "by 2 of its 2 possible donor atoms", "distances_Å": {"Zn–N": [2.0, 2.008]}, "sum_of_those_bonds'_orders": 0.54, "ligand's_intrinsic_charge_e": -0.66}], "angles_degrees": {"N–Zn–N": [67], "N–Zn–O": [142, 152]}, "centre's_charge_e": {"intrinsic": 1.41, "Bader": 1.2}, "dipole_moment_D": 4.26, "highest_filled_level_eV": -5.97, "orbital_gap_eV": 5.55, "zero_point_energy_kJ_per_mol": 674.9, "entropy_at_298_K_J_per_mol_K": 540, "strongest_harmonic_infrared_bands_[cm⁻¹,km/mol]": [[658, 116], [1362, 112], [1550, 159], [1575, 655], [3121, 124]], "atoms_Å": "Zn 0.000 0.000 0.000; O 0.275 0.399 1.724; H 1.136 0.143 2.051; C -2.455 2.164 -2.371; C -2.639 0.769 -1.787; C -3.497 0.811 -0.535; N -1.372 0.165 -1.457; C -0.553 -0.428 -2.309; C -0.865 -0.688 -3.748; N 0.599 -0.766 -1.748; C 1.632 -1.534 -2.396; C 2.988 -1.074 -1.888; C 1.442 -3.028 -2.159; H -1.855 2.135 -3.283; H -3.418 2.621 -2.611; H -1.942 2.805 -1.651; H -3.164 0.150 -2.528; H -3.652 -0.193 -0.137; H -3.008 1.408 0.238; H -4.471 1.256 -0.745; H -0.198 -0.101 -4.383; H -0.702 -1.739 -3.989; H -1.890 -0.427 -3.994; H 1.602 -1.352 -3.478; H 3.056 -1.228 -0.808; H 3.797 -1.634 -2.361; H 3.137 -0.012 -2.087; H 2.222 -3.610 -2.655; H 1.482 -3.243 -1.088; H 0.473 -3.366 -2.530"}}, {"species": "HiPr-amd", "name": "N,N'-diisopropylacetamidine", "formula": "C8H18N2", "smiles": "CC(=NC(C)C)NC(C)C", "spin": "singlet"}], "run_times": ["search over shapes, conformers and spins, with the learned potential OrbMol-v2, 4 runs (3 to 55 atoms): 13 to 992 s each on 4 vCPUs (AMD EPYC).", "PBE0-D3(BJ) relaxations and vibrations, in the DFT code (55 atoms): 848 s on 32 vCPUs (AMD EPYC).", "single points in four functionals, with PBE0's charges and bond orders, in the DFT code (55 atoms): 304 s on 32 vCPUs (AMD EPYC).", "PBE0-D3(BJ) relaxations and vibrations, in the DFT code (3 atoms): 7 s on 4 vCPUs (AMD EPYC).", "single points in four functionals, with PBE0's charges and bond orders, in the DFT code (3 atoms): 13 s on 4 vCPUs (AMD EPYC).", "PBE0-D3(BJ) relaxations and vibrations, in the DFT code, 2 runs (28 to 30 atoms): 95 to 489 s each on 16 vCPUs (AMD EPYC).", "single points in four functionals, with PBE0's charges and bond orders, in the DFT code, 2 runs (28 to 30 atoms): 60 to 160 s each on 16 vCPUs (AMD EPYC).", "search for the saddle point, with the learned potential OrbMol-v2 (58 atoms): 4,237 s on 4 vCPUs (AMD EPYC)."]}